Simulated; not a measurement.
{"formula": "Cu2HfSe2S", "space_group": "C2/m", "property": "elastic stiffness", "method": {"name": "r²SCAN, from the stresses under strains of about 1% with the atoms relaxed, at 0 K", "program": "dft", "known_error": "In our tests of r²SCAN on semiconductors and insulators without moments, the bulk modulus was typically 6% from the measured one (167 crystals), and the shear modulus 4%, mostly too high (57)."}, "notes": ["The constants are the independent ones, in Voigt's notation, with x along a and y in the plane of a and b.", "The first three moduli are a polycrystal's, as Hill's means of Reuss's and Voigt's bounds, and they give the sound speeds and the Debye temperature. The hydrostatic bulk modulus is a single crystal's, in the limit of zero pressure. The minimum conductivity is Cahill's estimate of what vibrations alone would carry in the same solid fully disordered, at high temperature, and isn't the crystal's.", "An elastically stable crystal can still have unstable vibrations.", "The values leave out spin–orbit coupling.", "The remaining notes are on the crystal's structure and ground state.", "r²SCAN puts Cu's and Ag's filled d levels too high, so such a compound's gap is typically 0.6 to 1.1 eV too narrow, and can close."], "structure": {"cell": {"a": 18.798, "b": 3.821, "c": 6.794, "beta": 96.19}, "sites": [["Cu", "4i", 0.0409, 0, 0.167], ["Cu", "4i", 0.2911, 0, 0.5603], ["Hf", "4i", 0.3553, 0, 0.9532], ["Se", "4i", 0.2462, 0, 0.2152], ["Se", "4i", 0.4189, 0, 0.6376], ["S", "4i", 0.0852, 0, 0.8581]], "relaxed_in": "r²SCAN", "starting_structure": "a calculated one from the Open Quantum Materials Database"}, "values": {"bulk_modulus_GPa": 56.8, "shear_modulus_GPa": 26.0, "young_modulus_GPa": 67.7, "poisson_ratio": 0.3, "elastically_stable": true, "elastic_constants_GPa": {"C11": 119, "C12": 39.5, "C13": 37.8, "C22": 124, "C23": 38.5, "C33": 74.4, "C44": 17.6, "C55": 30.9, "C66": 21.9, "C15": 16.0, "C25": 10.4, "C35": 11.8, "C46": 1.7}, "density_g_per_cm3": 6.79, "hydrostatic_bulk_modulus_GPa": 52.5, "bulk_modulus_bounds_GPa": [52.5, 61.0], "shear_modulus_bounds_GPa": [24.5, 27.5], "universal_anisotropy_index": 0.77, "bulk_over_shear_modulus": 2.18, "young_moduli_along_x_y_z_GPa": [93.1, 99.6, 55.2], "linear_compressibilities_along_x_y_z_per_TPa": [4.9, 4.03, 10.1], "longitudinal_sound_speed_km_per_s": 3.67, "transverse_sound_speed_km_per_s": 1.96, "mean_sound_speed_km_per_s": 2.19, "debye_temperature_K": 239, "minimum_lattice_thermal_conductivity_W_per_m_K": 0.57}, "ground_state": {"method": "r²SCAN", "program": "dft", "energy_above_hull_meV_per_atom": 5, "magnetic_order": "none"}, "run_times": {"this_property": ["r²SCAN relaxation in a fixed cell for the elastic constants, 9 runs (12 atoms, 225 k-points): from 21 s (4 steps) to 70 s (6 steps) on 16 vCPUs (AMD EPYC), summing to 6.3 min.", "r²SCAN single point for the elastic constants (12 atoms, 225 k-points): 12 s on 16 vCPUs (AMD EPYC).", "Together these used 1.7 vCPU-hours."]}}